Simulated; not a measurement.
{"material": "amorphous Si₇₇Al₁₄Mg₉ oxide", "family": "silicate glasses and oxynitrides", "design": {"base": "Si", "second": "Al", "second_percent": 14, "third": "Mg", "third_percent": 9, "fourth": null, "fourth_percent": 0, "nitrogen": 0}, "nominal_atomic_percent": {"Al": 4.93, "Mg": 3.17, "O": 64.79, "Si": 27.11}, "method": "One cell of this glass, which learned potentials quenched from the melt and DFT then relaxed. One cell's values scatter about the glass's. Springs kept the hot anions from pairing. So fast a quench leaves more disorder than a real glass has, and the composition may really crystallise or unmix. VASP then calculated the cells in r²SCAN+rVV10 at one k-point, without spin. A cell counts as relaxed if no force is over 0.15 eV/Å. A learned potential proposes how the ions follow a strain or a field, and directions in which it slides are pinned. That can leave one cell's modulus a fifth too high. The moduli are Voigt's averages, an upper bound. Neighbours are counted within 1.32 times the cation's usual distance to its three nearest anions, and their means are over the cations. The mean bond length averages each kind of bond's median. The formation energy is from the elements' crystals and molecules, whose runs had their own cutoff and k-meshes, with no correction. The electrons' responses are plain r²SCAN's. The spectrum is of independent electrons on a finer mesh, with the empty bands raised by HSE06's shift. Tauc's line is fitted where α is 30,000 to 200,000 per cm, and no gap is given where it ends well below the cells' lowest transitions. The index is at 633 nm, from ε∞ in a finite field, with that spectrum's dispersion.", "check_against_measurements": {"summary": "Against measurements on dense films and bulk glasses of oxides and oxynitrides, this method's mean error, and its root-mean-square error in a change, were: density 1% low and 5% (45 cases); Young's modulus 18% low and 21% (29 cases); index 1% high and 3% (34 cases); dielectric constant κ 3% low and 37% (76 cases); Tauc gap 13% low and 23% (31 cases, and 1 with no value). Over amorphous materials of all sorts, they were 1% high and 2% for 50 bond lengths, and 1% high and 13% for 53 coordination numbers. No formation energy or thermal conductivity was compared.", "properties": {"density": {"bar": "met", "least_change_taken_as_resolved": "12%"}, "Young's modulus": {"bar": "missed, with an error in a change of 21% (23% among films), against a bar of 11% and 64% for predicting no change", "least_change_taken_as_resolved": "26%"}, "refractive index": {"bar": "missed, with an error in a change of 4.1% among films, against a bar of 3.5% and 19% for predicting no change", "least_change_taken_as_resolved": "7%"}, "dielectric constant κ": {"bar": "missed, with an error in a change of 37% (45% among films), against a bar of 15% and 90% for predicting no change", "least_change_taken_as_resolved": "57%"}, "Tauc gap": {"bar": "missed, with an error in a change of 23%, against a bar of 9% and 39% for predicting no change", "least_change_taken_as_resolved": "26%"}, "mean bond length": {"bar": "missed, with an error in a change of 2.7% among films, against a bar of 2% and 22% for predicting no change", "least_change_taken_as_resolved": "4%"}, "mean coordination number": {"bar": "missed, with an error in a change of 13% (15% among films), against a bar of 10% and 69% for predicting no change", "least_change_taken_as_resolved": "17%"}}}, "atoms_in_the_cell": {"Al": 6, "Mg": 3, "O": 66, "Si": 27}, "density_g_per_cm3": 2.397, "youngs_modulus_gpa": 78.483, "mean_coordination": 4.056, "mean_bond_length_angstrom": 1.677, "formation_energy_ev_per_atom": -2.98, "bulk_modulus_gpa": 50.421, "shear_modulus_gpa": 31.632, "failures": [], "structure_from_the_learned_potential": {"cubic_cell_side_angstrom": 11.265, "positions_angstrom": {"Al": [[6.813, 6.622, 4.89], [8.764, 2.647, 11.014], [0.19, 5.265, 4.309], [10.426, 5.171, 9.913], [2.926, 4.202, 3.553], [1.814, 7.491, 2.818]], "Mg": [[10.978, 7.889, 0.575], [9.464, 3.554, 7.854], [1.151, 10.273, 0.099]], "O": [[0.252, 10.803, 3.543], [10.556, 10.102, 0.763], [7.135, 2.208, 10.821], [10.952, 0.991, 5.661], [11.215, 10.333, 7.559], [1.325, 6.769, 4.435], [10.195, 9.069, 5.071], [0.211, 8.665, 10.009], [10.426, 5.507, 5.677], [9.471, 3.467, 1.347], [3.017, 5.609, 2.493], [5.973, 7.029, 3.137], [2.439, 8.689, 5.77], [3.098, 3.37, 9.484], [4.924, 8.76, 4.783], [1.404, 4.071, 4.293], [8.348, 3.288, 6.428], [5.848, 9.584, 2.545], [5.833, 6.184, 0.634], [10.057, 5.964, 0.244], [9.764, 1.296, 10.653], [7.251, 0.395, 8.823], [2.978, 6.213, 6.467], [9.247, 9.942, 9.224], [4.037, 2.078, 5.879], [5.457, 2.3, 8.782], [7.75, 8.051, 5.033], [5.333, 4.639, 9.96], [2.057, 1.059, 4.525], [7.566, 5.121, 4.599], [3.412, 8.242, 2.739], [9.358, 7.668, 7.058], [0.439, 11.152, 9.793], [11.131, 2.093, 3.216], [4.201, 4.514, 4.948], [4.511, 4.382, 7.511], [3.996, 2.822, 3.281], [6.752, 9.121, 8.754], [5.158, 0.505, 10.624], [0.841, 4.823, 9.762], [5.63, 6.35, 6.103], [5.474, 9.324, 0.102], [4.131, 9.71, 9.342], [1.875, 0.91, 7.111], [9.357, 3.786, 9.846], [7.791, 10.527, 0.76], [5.201, 7.195, 9.414], [3.444, 6.197, 11.035], [8.711, 2.92, 3.809], [8.035, 5.599, 1.932], [6.328, 2.796, 4.778], [10.84, 1.711, 8.189], [4.654, 8.573, 7.234], [2.088, 4.151, 0.621], [2.98, 10.468, 0.345], [3.827, 10.826, 5.973], [0.957, 2.294, 10.481], [1.381, 6.87, 1.155], [0.64, 7.168, 7.02], [10.072, 5.53, 8.23], [8.269, 10.036, 6.8], [7.522, 8.044, 1.226], [9.182, 9.819, 2.854], [10.566, 5.381, 2.809], [9.161, 1.016, 1.922], [0.228, 8.403, 2.701]], "Si": [[2.489, 5.689, 0.956], [10.861, 9.843, 9.11], [1.835, 7.21, 5.957], [9.631, 2.343, 2.672], [4.374, 5.432, 6.322], [4.595, 3.64, 8.926], [9.562, 5.172, 1.615], [7.872, 10.221, 8.382], [4.332, 10.384, 10.81], [3.958, 9.236, 5.974], [6.861, 6.667, 1.734], [2.947, 0.901, 5.878], [10.432, 6.465, 6.963], [4.917, 8.451, 3.226], [10.602, 9.467, 3.562], [0.276, 0.611, 7.117], [11.091, 1.392, 9.815], [8.844, 8.748, 5.952], [0.478, 0.973, 4.227], [9.249, 10.707, 1.479], [6.676, 9.44, 1.15], [4.756, 2.919, 4.691], [6.282, 1.321, 9.79], [7.766, 3.582, 4.998], [5.201, 8.661, 8.732], [4.972, 6.088, 10.544], [1.782, 3.68, 10.351]]}}, "structure_relaxed_by_dft": {"cubic_cell_side_angstrom": 11.238, "positions_angstrom": {"Al": [[6.787, 6.611, 4.892], [8.754, 2.632, 10.993], [0.178, 5.262, 4.316], [10.407, 5.159, 9.882], [2.883, 4.205, 3.543], [1.798, 7.449, 2.8]], "Mg": [[10.932, 7.88, 0.551], [9.414, 3.562, 7.831], [1.149, 10.276, 0.15]], "O": [[0.259, 10.753, 3.512], [10.512, 10.066, 0.752], [7.119, 2.233, 10.806], [10.966, 0.996, 5.621], [11.223, 10.307, 7.526], [1.302, 6.769, 4.438], [10.166, 9.043, 5.064], [0.209, 8.609, 9.966], [10.369, 5.513, 5.662], [9.482, 3.457, 1.334], [2.925, 5.636, 2.504], [5.949, 6.991, 3.145], [2.411, 8.704, 5.796], [3.101, 3.337, 9.515], [4.886, 8.67, 4.797], [1.382, 4.056, 4.32], [8.3, 3.254, 6.407], [5.844, 9.551, 2.582], [5.805, 6.129, 0.659], [10.033, 5.946, 0.233], [9.73, 1.267, 10.626], [7.264, 0.427, 8.809], [2.972, 6.221, 6.433], [9.244, 9.926, 9.185], [4.07, 2.072, 5.8], [5.437, 2.28, 8.751], [7.712, 8.048, 5.019], [5.346, 4.634, 9.894], [2.1, 0.998, 4.478], [7.58, 5.132, 4.584], [3.387, 8.229, 2.729], [9.307, 7.669, 7.058], [0.45, 11.105, 9.776], [11.163, 2.063, 3.152], [4.183, 4.514, 4.904], [4.422, 4.334, 7.48], [3.956, 2.847, 3.207], [6.734, 9.134, 8.76], [5.177, 0.505, 10.62], [0.844, 4.794, 9.721], [5.636, 6.291, 6.125], [5.427, 9.299, 0.141], [4.102, 9.703, 9.349], [1.912, 0.923, 7.074], [9.362, 3.757, 9.822], [7.748, 10.507, 0.763], [5.206, 7.199, 9.436], [3.432, 6.135, 11.0], [8.765, 2.939, 3.807], [8.026, 5.569, 1.927], [6.331, 2.822, 4.656], [10.831, 1.694, 8.161], [4.641, 8.541, 7.25], [2.031, 4.138, 0.649], [2.973, 10.519, 0.393], [3.881, 10.799, 5.962], [0.944, 2.266, 10.476], [1.368, 6.89, 1.103], [0.622, 7.155, 7.024], [10.024, 5.524, 8.216], [8.237, 10.042, 6.777], [7.489, 8.011, 1.226], [9.142, 9.797, 2.851], [10.567, 5.377, 2.796], [9.132, 1.018, 1.921], [0.203, 8.353, 2.688]], "Si": [[2.444, 5.682, 0.94], [10.857, 9.804, 9.073], [1.813, 7.216, 5.955], [9.649, 2.339, 2.654], [4.348, 5.404, 6.303], [4.573, 3.618, 8.902], [9.557, 5.157, 1.608], [7.862, 10.222, 8.366], [4.312, 10.386, 10.816], [3.95, 9.204, 5.988], [6.841, 6.629, 1.743], [2.987, 0.89, 5.84], [10.381, 6.465, 6.954], [4.89, 8.414, 3.23], [10.566, 9.427, 3.548], [0.31, 0.613, 7.082], [11.06, 1.367, 9.788], [8.806, 8.746, 5.94], [0.517, 0.949, 4.186], [9.21, 10.683, 1.472], [6.646, 9.414, 1.169], [4.754, 2.925, 4.601], [6.281, 1.332, 9.775], [7.766, 3.584, 4.961], [5.188, 8.658, 8.747], [4.968, 6.059, 10.525], [1.766, 3.652, 10.345]]}}, "run_times": ["melt and quench on the learned potential PET-MAD-S 1.6 (with VASP's single points, to correct its pressure), 6 runs (97 to 102 atoms): 5,242 to 6,284 s each on 4 vCPUs (AMD EPYC).", "r²SCAN+rVV10 relaxation in VASP, 6 runs (97 to 102 atoms): 284 to 749 s each on 16 vCPUs (AMD EPYC).", "r²SCAN response to a field in VASP, 4 runs (97 to 102 atoms): 916 to 1,672 s each on 16 vCPUs (AMD EPYC).", "r²SCAN+rVV10 force constants in VASP, 4 runs (97 to 102 atoms): 480 to 883 s each on 16 vCPUs (AMD EPYC).", "r²SCAN+rVV10 elastic constants in VASP, 6 runs (97 to 102 atoms): 467 to 1,042 s each on 16 vCPUs (AMD EPYC, Intel Xeon).", "HSE06 levels in VASP, 4 runs (97 to 102 atoms): 107 to 181 s each on 16 vCPUs (AMD EPYC, Intel Xeon).", "r²SCAN optical spectrum in VASP, 4 runs (97 to 102 atoms): 346 to 721 s each on 16 vCPUs (AMD EPYC, Intel Xeon).", "r²SCAN response to a field in VASP (again, by damped steps, as the Born charges had missed their sum rule), 2 runs (99 to 102 atoms): 2,474 to 2,705 s each on 16 vCPUs (AMD EPYC)."]}